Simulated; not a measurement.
{"formula": "AgCrF6", "space_group": "P-1", "property": "lattice thermal conductivity", "of": {"temperature_K": 600}, "method": {"name": "the phonons' Boltzmann equation by relaxation times, with three-phonon and isotope scattering but none by spins, and wave-like tunnelling between branches, on forces from r²SCAN+U", "program": "The DFT code and phono3py 4.13, with our own scripts for the force constants", "known_error": "In our tests near 300 K, some in PBEsol, crystals that were too anharmonic for this method or had imaginary modes came out at 0.3 to 4 times the measured value."}, "notes": ["The crystal is taken as perfectly ordered, and any mixing of its elements on one kind of site, as in a solid solution, would usually lower the conductivity, and greatly if their masses differ widely.", "The forces are those of the ferrimagnetic state that was calculated, at 0 K. Heat that the spins carry is left out, and so is their scattering of phonons. That scattering would lower the lattice's part, above all where the spins are disordered. In our test at 300 K, MnF₂, MnO and MnTe, and NiO and Fe₂O₃ with a U, came out at 0.7 to 1.4 times their measured conductivities, but Cr₂O₃ at 3.4 times.", "An element's sites are numbered in the order in which the structure lists them.", "Wavevectors q are in the reciprocal axes of the conventional cell.", "The remaining notes are on the crystal's structure and ground state.", "r²SCAN+U can choose the wrong magnetic order, or give one to a crystal that really has none."], "caution": "Some of these results are doubtful; see the notes after them.", "structure": {"cell": {"a": 4.903, "b": 5.095, "c": 5.399, "alpha": 64.86, "beta": 88.52, "gamma": 60.37}, "sites": [["Ag", "1a", 0, 0, 0], ["Cr", "1f", 0.5, 0, 0.5], ["F", "2i", 0.1278, 0.1432, 0.2808], ["F", "2i", 0.2645, 0.1644, 0.7346], ["F", "2i", 0.4522, 0.4058, 0.287]], "relaxed_in": "r²SCAN+U (U = 1 eV on Cr)", "starting_structure": "a calculated one, made by putting other elements into a structure from the Materials Project or the Crystallography Open Database and relaxing it with the learned potential PET-OMat"}, "values": {"conductivity_W_per_m_K": null}, "ground_state": {"method": "r²SCAN+U", "program": "dft", "energy_above_hull_meV_per_atom": 0, "magnetic_order": "ferrimagnetic"}, "notes_on_the_results": {"notes": ["The conductivity isn't settled, since the fitted force constants give imaginary phonons, among them one of 8i cm⁻¹ at q = (1/12, 0, −1/6) (in the Brillouin zone of P-1), with 44% of its kinetic energy on F (15% on F2 and 15% on F3), 36% on Ag and 20% on Cr, which may be the fit's error or a real instability.", "With the imaginary modes simply left out, phono3py gives 2.2 W/(m K) at 600 K, as a mean over directions, with principal values from 1.3 to 2.9. That is by relaxation times and tunnelling, and without four-phonon scattering. It may be far off, and counts as no value. In our test in DFT, five real crystals with modes of up to 110i cm⁻¹ came out at 0.3 to 1.9 times their measured conductivities.", "A separate calculation of its harmonic spectrum, by frozen waves, found no imaginary mode at its own wavevectors.", "The remaining notes are on the crystal's structure and ground state.", "The crystal has moments on Ag, which has no U, and in our tests on such compounds the gap in r²SCAN+U was typically a third of HSE06's."]}, "run_times": {"this_property": ["Drawing of randomly displaced supercells: 1 s on 4 vCPUs (AMD EPYC).", "r²SCAN+U single point, 95 runs (spin-polarised): from 15 s (24 atoms, 12 k-points) to 7.8 min (40 atoms, 12 k-points) on 4 vCPUs, summing to 1.8 h.", "r²SCAN+U single point, 87 runs (spin-polarised): from 9 s (24 atoms, 24 k-points) to 2.5 min (40 atoms, 16 k-points) on 16 vCPUs, summing to 43 min.", "PBEsol+U single point, 4 runs (8 atoms, spin-polarised): from 4 s (48 k-points, light settings) to 16 s (80 k-points) on 4 vCPUs, summing to 39 s.", "PBEsol+U single point (8 atoms, 384 k-points, spin-polarised): 13 s on 16 vCPUs (AMD EPYC).", "PBEsol+U search for the lowest filling of the orbitals, 2 runs (8 atoms, 3×3×3 k-mesh, spin-polarised, light settings): 10 to 13 s each on 4 vCPUs (Intel Xeon).", "PBEsol+U relaxation, 3 runs (8 atoms, spin-polarised): from 17 s (180 k-points, 5 steps) to 36 s (180 k-points, 9 steps) on 4 vCPUs, summing to 77 s.", "PBEsol+U single point with band energies, 2 runs (8 atoms, 392 k-points, spin-polarised): 28 s (bands at 60 k-points) and 46 s (bands at 588 k-points) on 4 vCPUs (Intel Xeon 6975P-C).", "PBEsol+U DFPT permittivity and Born charges with their ground state (8 atoms, 392 k-points, 8×8×8 k-mesh for the field's response in a reduced basis, 1,200-point k-mesh for the sum of the electric susceptibility, spin-polarised): 2.4 min on one H100 GPU.", "phono3py, harmonic phonons, after a fit of force constants to given forces (8 atoms, 1,331 q-points): 85 s on 16 vCPUs (AMD EPYC).", "phono3py, phonon Boltzmann transport by relaxation times with three-phonon scattering, after a fit of force constants to given forces (8 atoms, 1,331 q-points): 7.3 min on 16 vCPUs (AMD EPYC).", "Together these used 21 vCPU-hours and 2.4 min of an H100."]}}